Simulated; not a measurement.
{"step": "Al(N(CH3)2)2Cl* → Al(N(CH3)2)Cl* + N(CH3)2*", "face": "RuAl(100)", "about": "Part of a network of reactions for the thermal atomic layer deposition of RuAl on itself. The slab was cut from the crystal at rev-vdW-DF2's lattice (a = 2.993 Å), and is 8.8 Å thick, with its lowest 57% of atoms held and Al outermost. In rev-vdW-DF2 it had the lowest surface energy of 8 endings of 5 low-index faces that aren't polar, each in its smallest cell, at chemical potentials midway between those of the film's equilibria with its two neighbouring solids. In rev-vdW-DF2's tests of this slab with Cl, CO and an adatom, a finer k-mesh than the energies' moved an energy of adsorption by up to 0.02 eV (0.9%), a wider cell (where the site was the same) by 0.02 eV (0.9%), and more held layers by 0.02 eV (1.2%), where the percentages are of those energies' mean size.", "method": "Plane-wave PAW DFT in our DFT code. rev-vdW-DF2 made the structures and vibrations, from starts that learned potentials proposed, and r²SCAN+rVV10, optB88-vdW and RPBE are single points on those structures. optB88-vdW is close kin to rev-vdW-DF2, so their agreement shows little, and RPBE has no dispersion, so it binds large fragments too weakly. A star marks what is adsorbed. Each fragment is alone in its cell on a clean face, where a film that grows is crowded and rough. Energies are electronic, with no zero-point energy unless they say so. The slab is Al48Ru36, with its lowest 48 atoms held, in a cell of 1.07 nm² by 27.5 Å, with a dipole correction. Its k-mesh is 2×2 shifted for structures and 3×3 for energies, which are extrapolated from a Gaussian smearing of 0.2 eV. Each energy had a search for lower electronic states. rev-vdW-DF2's also tested for a magnet, and the other methods have spin only where it found one. Wavenumbers are with the slab held still, so by the reduced mass the stretch of a bond to one of its atoms is too low, by up to about half where that atom is much the lighter. Reactants and products are each at their lowest found, and apart, from runs that aren't among those timed here. Free molecules and solids were relaxed in rev-vdW-DF2 too, in cells and meshes of their own, and each method has one cutoff for them and the slab. Atoms count as bonded within 1.22 times the sum of their covalent radii plus 0.1 Å, and hollows of different stacking aren't told apart.", "search": "The learned potential PET-MAD began 18 scans and 40 guesses with the bonds half made, and refined the lowest, which it also tried at 24 other places. Another learned potential climbed from 32 copies of the lowest tops. DFT tried 2 of the lowest paths, and a lower one may exist. Moves between sites and conformers are taken to be faster than the step. One calculator jumped between all these structures, which is the likely cause of any warning on its trajectory's energy.", "known_errors": ["Against 15 barriers of small molecules on Ru, Rh, Ir and NiAl, derived from measurements (three are those of functionals that match molecular beams, one of them RPBE), the mean absolute error was 0.41 eV (46% of the mean size) in rev-vdW-DF2, 0.50 (55%) in r²SCAN+rVV10, 0.35 (39%) in optB88-vdW and 0.16 (18%) in RPBE. On average rev-vdW-DF2 put the 7 from the gas 0.56 eV (77%) too low, the 5 splittings on the surface 0.29 eV (31%) too low and the 3 recombinations 0.28 eV (22%) too high. In rev-vdW-DF2, 29 differences between them of over 0.2 eV (0.87 on average) were 58% off, and 86% had the right sign. So rev-vdW-DF2 missed our pass mark (0.2 eV and 25%, with differences under 50% off and 85% right in sign). RPBE met it. Trends between faces are barely tested. No measured case had a halogen, a precursor or a large ligand, or was on Mo or a silicide.", "In all 26 whole reactions that were checked against tabulated enthalpies (of metal halides, carbonyls and RuO₄), all four methods put the way from the gaseous precursor to the film too far uphill, by a mean 1.6 to 1.9 eV a molecule (47% to 57% of the mean size). Their spread doesn't show this error, and how it's shared among the steps is unknown.", "A random 162 steps were searched again on PET-MAD alone, about three times as hard and from another seed. In rev-vdW-DF2 its top was over 0.1 eV lower (about 14% of a typical barrier) in 24, and that much higher in 11. Only 10 of the lower ones were converged saddles that lead to the products, and those were at most 0.5 eV lower.", "As a test of the program alone, VASP made r²SCAN+rVV10 single points on the same structures for 1099 steps of smaller fragments without spin. Its barriers differed from our DFT code's by a mean 0.004 eV (0.6% of their mean size), and by at most 0.03."], "outcome": "The top is a saddle that was converged on DFT's forces, with a negative curvature along its mode. DFT relaxations from its two sides gave the structures before and after it. Those could stop at 0.05 eV/Å, so either may be a shelf and no true minimum.", "top_above_the_reactants_eV": {"rev-vdW-DF2": 1.01, "r²SCAN+rVV10": 1.16, "optB88-vdW": 0.99, "RPBE": 0.86, "range": "0.30 eV, 30% of their mean size (0.17 eV without RPBE)"}, "top_above_the_free_molecule_eV": {"rev-vdW-DF2": -2.17, "r²SCAN+rVV10": -2.21, "optB88-vdW": -2.27, "RPBE": -0.73, "range": "1.54 eV, 83% of their mean size (0.10 eV without RPBE)", "signs": "agree"}, "reaction_energy_eV": {"rev-vdW-DF2": 0.88, "r²SCAN+rVV10": 1.07, "optB88-vdW": 0.9, "RPBE": 0.59, "range": "0.48 eV, 56% of their mean size (0.19 eV without RPBE)", "signs": "agree"}, "rates": {"about": "By transition-state theory, at kT/h over the highest in free energy of the top and the two sides, with no tunnelling, diffusion or count of equivalent paths. Where two fragments meet, a constant is per site, and is to be multiplied by both coverages. The adsorbate's atoms vibrate harmonically on a rigid slab, with imaginary modes and those under 50 cm⁻¹ raised to that, which understates the entropy of what is loosely bound.", "°C": [200, 300, 400], "forward": {"rev-vdW-DF2_zero_point_change_to_the_top_eV": -0.07, "rev-vdW-DF2_prefactor_over_the_top_at_300_°C_per_s": "2.6e+13", "log10_rate_constant_per_s": {"rev-vdW-DF2": [3.3, 5.1, 6.4], "r²SCAN+rVV10": [1.7, 3.8, 5.3], "optB88-vdW": [3.5, 5.3, 6.5], "RPBE": [4.9, 6.4, 7.5], "range": [3.2, 2.6, 2.2], "range_without_RPBE": [1.8, 1.5, 1.2]}}, "backward": {"rev-vdW-DF2_zero_point_change_to_the_top_eV": -0.01, "rev-vdW-DF2_prefactor_over_the_top_at_300_°C_per_s": "2.4e+12", "log10_rate_constant_per_s": {"rev-vdW-DF2": [11.1, 11.3, 11.5], "r²SCAN+rVV10": [11.6, 11.8, 11.9], "optB88-vdW": [11.4, 11.6, 11.7], "RPBE": [9.6, 10.1, 10.4], "range": [2.0, 1.7, 1.5], "range_without_RPBE": [0.5, 0.5, 0.4]}}, "from_the_gas": {"about": "Of an ideal gas that is trapped at every collision, and then either leaves or takes this step, on 15 sites a nm².", "collisions_per_site_and_s_at_10_Pa": [6600.0, 6000.0, 5500.0], "log10_chance_per_collision": {"rev-vdW-DF2": [0.0, 0.0, 0.0], "r²SCAN+rVV10": [0.0, 0.0, 0.0], "optB88-vdW": [0.0, 0.0, 0.0], "RPBE": [-0.1, -0.6, -1.4], "range": [0.1, 0.6, 1.4], "range_without_RPBE": [0.0, 0.0, 0.0]}}}, "in_rev-vdW-DF2": {"apart": {"Al(N(CH3)2)2Cl*": "Al to 4 Al and 1 Ru; N to 1 Al (×2)", "Al(N(CH3)2)Cl*": "Al to 4 Al and 1 Ru; N to 1 Al", "N(CH3)2*": "N to 2 Al"}, "along_the_path": {"before": {"eV_against_the_top_on_the_structures_mesh": -1.02, "parting_Al1–N6_Å": 1.98, "bonded": "Al to 4 Al and 1 Ru; N to 1 Al (×2)"}, "top": {"eV_against_the_top_on_the_structures_mesh": 0.0, "parting_Al1–N6_Å": 3.16, "bonded": "Al to 4 Al and 1 Ru; N to 1 Al (×2)"}, "after": {"eV_against_the_top_on_the_structures_mesh": -0.28, "parting_Al1–N6_Å": 3.78, "bonded": "Al to 4 Al and 1 Ru; N to 2 Al; N to 1 Al"}}, "at_the_top": {"bonds_to_the_slab_Å": {"Al1–Ru(s)": [2.41], "Al1–Al(s)": [2.65, 2.8, 2.82, 2.96], "N6–Al(s)": [1.96], "N15–Al(s)": [2.04]}, "own_bonds_Å": {"C2–N6": 1.46, "N6–C7": 1.46, "Al1–N15": 1.94, "C11–N15": 1.48, "N15–C16": 1.48, "Al1–Cl20": 2.16}, "bader_charge_e": -0.59, "bader_charges_e": {"Al1": 1.98, "C2": 0.33, "N6": -1.36, "C7": 0.32, "C11": 0.3, "N15": -1.5, "C16": 0.29, "Cl20": -0.82}, "work_function_eV": {"clean": 3.36, "with_it": 3.4}, "d_band_centre_of_the_bonded_atoms_when_clean_eV": -1.24, "largest_move_of_a_slab_atom_Å": 0.58, "wavenumbers_cm-1": "151i 55 64 90 99 123 142 157 166 180 203 214 235 246 257 260 277 284 298 355 442 477 499 526 900 913 1024 1025 1069 1074 1100 1113 1115 1137 1199 1213 1376 1379 1398 1401 1408 1418 1419 1432 1434 1441 1451 1456 2842 2844 2878 2880 2885 2909 2920 2934 2948 2957 2987 3010", "structure_Å": "Al1 0.00 0.00 1.72; C2 0.86 -3.85 2.85; H3 1.62 -4.58 3.18; H4 0.10 -4.41 2.27; H5 0.36 -3.46 3.76; N6 1.45 -2.79 2.04; C7 2.48 -2.13 2.85; H8 3.28 -2.85 3.13; H9 2.08 -1.71 3.79; H10 2.95 -1.31 2.29; C11 -2.06 -1.65 2.99; H12 -3.15 -1.86 3.04; H13 -1.58 -2.49 2.47; H14 -1.67 -1.59 4.02; N15 -1.83 -0.39 2.26; C16 -2.49 0.71 2.99; H17 -3.58 0.55 3.01; H18 -2.13 0.76 4.03; H19 -2.29 1.67 2.50; Cl20 0.98 0.88 3.43; Ru(s) 0.15 -0.04 -0.68; Al(s) 0.73 -2.30 0.29; Al(s) -0.29 2.24 0.02; Al(s) 2.39 0.44 0.03; Al(s) -2.15 -0.47 0.25"}}, "notes": ["No barrier was sought between the gas and its adsorbed state."], "run_times": ["a search for a fragment's poses with the learned potential PET-MAD (104 atoms): 609 s on 16 vCPUs (AMD EPYC).", "a search for a step's saddles with the learned potential PET-MAD (104 atoms): 1,174 s on 16 vCPUs (AMD EPYC).", "rev-vdW-DF2 search for a saddle and its ends in our DFT code, with the learned potential PET-MAD choosing the steps (104 atoms): 942 s on 16 vCPUs (Intel Xeon).", "rev-vdW-DF2 relaxation of a slab in our DFT code (84 atoms): 28 s on 16 vCPUs (AMD EPYC).", "rev-vdW-DF2 single point on a slab in our DFT code, with a search for lower electronic states, 3 runs (84 to 104 atoms): 16 to 288 s each on 16 vCPUs (AMD EPYC).", "r²SCAN+rVV10 single point on a slab in our DFT code, with a search for lower electronic states, 2 runs (84 to 104 atoms): 105 to 252 s each on 16 vCPUs (AMD EPYC).", "optB88-vdW single point on a slab in our DFT code, with a search for lower electronic states, 2 runs (84 to 104 atoms): 30 to 39 s each on 16 vCPUs (AMD EPYC).", "RPBE single point on a slab in our DFT code, with a search for lower electronic states, 2 runs (84 to 104 atoms): 25 to 87 s each on 16 vCPUs (AMD EPYC, Intel Xeon).", "searches for saddles and their ends with a learned potential, and not DFT (104 atoms): 49 s on one shared H100.", "rev-vdW-DF2 force constants of an adsorbate by finite differences in our DFT code, 4 runs (104 atoms): 303 to 882 s each on 16 vCPUs (AMD EPYC, Intel Xeon)."]}